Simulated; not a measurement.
{"formula": "MgHgSe2", "space_group": "Pmn2_1", "property": "second-order optical susceptibility", "method": {"name": "r²SCAN perturbation theory to third order, for the electrons at low frequency with the ions held, on the structure from r²SCAN+rVV10", "program": "The DFT code, with our own scripts for the figures over directions", "known_error": "In our tests on CdTe, ZnGeP₂, GaAs and ZnO, whose gaps in r²SCAN are under 1.5 eV, the largest entries were 1.2, 1.2, 1.35 and 3.2 times those measured with infrared light (ZnO's by Zu et al., arXiv:2304.14532), and a smaller entry was far rougher."}, "notes": ["The response has local fields but no excitons, and keeps r²SCAN's own gap, which is about 0.9 eV on its k-mesh, though a mesh can miss the band edges.", "d is half of χ⁽²⁾, in Voigt's notation with x, y and z along a, b and c. Symmetry, and Kleinman's at low frequency, gives the entries that aren't listed, and all change sign in the inverted crystal.", "A powder's d is Kurtz and Perry's root mean square over orientations, which ignores phase matching. The largest d is a size, without its sign.", "The tests that give the known error had no compound of Hg.", "The values leave out spin–orbit coupling.", "The remaining notes are on the crystal's structure and ground state.", "Without spin–orbit coupling, a narrow gap in r²SCAN+rVV10 of a compound of Sb, Te, Hg or Tl can be too wide as well as too narrow."], "values": {"powder_d_pm_per_V": 23.7, "largest_d_with_pump_and_harmonic_polarised_alike_pm_per_V": 46.2, "light_polarised_for_that_d": "along c", "d_pm_per_V": {"d33": 46.2, "d31": -24.6, "d32": -15.9}, "refractive_indices_for_light_polarised": {"along a": 2.66, "along b": 2.539, "along c": 2.559}, "miller_ratio_pm_per_V": 0.129}, "structure": {"cell": {"a": 4.292, "b": 7.333, "c": 6.979}, "sites": [["Mg", "2a", 0, 0.0803, 0], ["Hg", "2a", 0, 0.4085, 0.4966], ["Se", "2a", 0, 0.0663, 0.3677], ["Se", "2a", 0, 0.4105, 0.8789]], "relaxed_in": "r²SCAN+rVV10", "starting_structure": "a calculated one from the Alexandria database"}, "ground_state": {"method": "r²SCAN+rVV10", "program": "dft", "energy_above_hull_meV_per_atom": 35, "magnetic_order": "none"}, "notes_on_the_results": {"notes": ["Miller's ratio is the powder's d over the cube of the mean linear susceptibility. The run bounds its own numerical error at 0.01 pm/V in an entry of d."]}, "run_times": {"this_property": ["r²SCAN DFPT Raman tensors and χ⁽²⁾ with their ground state (8 atoms, 72 k-points, 468-point k-mesh for the density and further k-points of its own for the field's response): 14 min on 16 vCPUs (Intel Xeon)."]}}